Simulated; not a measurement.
{"material": "amorphous SiO₂/largely crystalline HfO₂ with an oxide layer of 75% Ba and 25% Ge", "family": "dipole layers between amorphous silica and largely crystalline hafnia", "design": {"dopant": "Ba", "codopant": "Ge", "share": 25}, "added_cations_1e14_per_cm2": {"Ba": 5.44, "Ge": 1.81}, "method": "Learned potentials made this structure. NEP89 quenched the two films, and PET-MAD relaxed them, and then, with every mass set to 25 u, melted the middle of the stack at 5000 K, held it at 3200 K for 4.5 ps, cooled it to 1400 K in 9 ps and then to 100 K, and relaxed it. r²SCAN at 500 eV (PAW, Γ point, dipole correction) then relaxed it for up to 12 steps, towards 0.12 eV/Å. Atoms tagged 0 stayed where the potentials put them, and those tagged 2 moved as one body. The undoped stacks' and crystalline oxides' values were calculated beforehand in the DFT code, with the same PAW files. A threshold shift is the vacuum step of a blank, which is the same stack with a layer of HfO₂, less this stack's.", "check_against_measurements": "This method missed its check: for six elements, differences between mean shifts were 0.32 V off, where 0.25 was allowed and predicting no change gives 0.44. That supports a large change's direction, and not its size. The other quantities are unchecked. No measured shift was compared for Ba. No measured shift was compared for Ge.", "limits": "There is no silicon channel, gate metal or fixed charge, and the layer was put at the interface by hand. The potentials have no explicit long-range electrostatics. PET-MAD's energies favour large dipoles more than r²SCAN's do, so it probably exaggerates differences between layers. The slab's free faces can set its gap. The melt's height is fixed by an assumed volume for each oxide, which the added thickness mostly repeats.", "note": "This is one small glass. Its step scatters from glass to glass by 0.6 to 1.2 V, depending on the layer, so only the mean of many is a prediction. A state's shares are as the DFT code divides it among the atoms, and another division would give other shares.", "zero_of_the_shifts": "The blank only adds HfO₂ to HfO₂, which should shift nothing, yet its vacuum step lies 0.26 ± 0.05 V from that of the stack with no layer, for an unknown cause. So the zero of these shifts is unsure by about that much, and those from the blank were mostly more negative than the measured ones.", "threshold_shift_of_all_cells_V": {"mean": -1.152, "standard_error": 0.093, "cells": 126, "mean_from_the_stack_with_no_layer": -0.889}, "r2SCAN": {"vacuum_step_hafnia_less_silica_eV": 0.008, "slab_gap_eV": 3.921, "highest_filled_state_shares": {"O": 0.94, "Si": 0.0, "Hf": 0.04, "Ba": 0.02, "Ge": 0.0}, "lowest_empty_state_shares": {"O": 0.64, "Si": 0.13, "Hf": 0.12, "Ba": 0.07, "Ge": 0.04}, "threshold_shift_V": -1.436, "largest_force_left_eV_per_angstrom": 0.102, "dopants": {"Ba": {"effective_coordination_number": 5.85, "oxygen_bond_angstrom": 2.716, "share_of_its_oxygens_on_Si": 0.66, "share_of_its_oxygens_on_Hf": 0.43}, "Ge": {"effective_coordination_number": 3.96, "oxygen_bond_angstrom": 1.76, "share_of_its_oxygens_on_Si": 0.25, "share_of_its_oxygens_on_Hf": 0.62}}, "Si_O_Si_bridges": 42, "oxygens_on_one_Si": 12, "O_O_bonds": 0}, "structure_from_the_learned_potentials": {"cell_angstrom": [10.5, 10.5, 30.0], "elements": "O Si Si Si O O O Si O O O Si Si O Si O Si Si Si O Si O O Si O O O Si Si O O O O O Si O O Si O O Si O O O O Si O O Si O O O O Si O Si O O O Si Si O O Si O O O O O O O O O O O O O O O Hf O O O Hf O O O Hf O O Hf O Hf O O O O Hf O O O Hf O O Hf O O Hf Hf Hf O O O Hf O Hf O O O O O Hf Hf Hf Hf O O O Hf Hf O O Hf O O O Hf Hf Hf O Hf O O O Ba Ge Ba O Ba O O O Ba Ba O O Ba O O O O Ge", "tags": "001111000001101110010001101001100011101001111100110101001111100011011110122121111112121212212111211222211221211221212212121221111222122211212221111111111111111111", "positions_angstrom": [[3.377, 3.662, 6.096], [4.443, 4.417, 7.08], [6.853, 6.18, 9.284], [1.658, 9.808, 16.007], [7.162, 6.297, 12.915], [1.698, 6.231, 11.897], [4.053, 10.207, 8.544], [3.452, 9.07, 7.541], [10.32, 10.194, 5.909], [0.429, 7.787, 7.192], [9.6, 4.135, 7.407], [2.279, 8.745, 13.449], [5.32, 0.522, 9.166], [0.727, 4.237, 5.452], [4.673, 4.437, 14.742], [5.034, 2.009, 9.759], [0.639, 7.352, 11.532], [1.226, 7.245, 8.541], [0.24, 4.218, 8.526], [3.425, 3.865, 13.801], [5.361, 7.169, 7.024], [0.87, 9.965, 8.364], [9.397, 2.346, 5.418], [8.072, 7.327, 11.994], [9.044, 10.326, 9.556], [4.699, 8.564, 6.637], [7.564, 1.459, 13.138], [9.644, 3.925, 5.82], [10.428, 0.563, 9.039], [0.921, 8.702, 12.484], [6.723, 0.716, 8.286], [4.219, 6.012, 6.957], [7.773, 5.666, 8.051], [6.551, 6.678, 6.032], [0.478, 2.628, 11.09], [4.83, 3.848, 16.231], [10.413, 3.727, 10.027], [0.819, 9.331, 6.864], [2.094, 10.071, 14.44], [2.749, 7.837, 8.379], [1.814, 3.294, 6.298], [7.584, 6.965, 10.461], [4.139, 3.863, 11.298], [3.592, 8.794, 12.564], [6.075, 4.112, 13.972], [3.342, 2.921, 12.433], [6.019, 4.172, 6.687], [0.948, 5.666, 8.637], [7.586, 0.502, 9.694], [7.858, 1.898, 10.468], [9.992, 1.498, 7.786], [9.65, 6.858, 12.054], [1.41, 1.772, 5.888], [4.938, 3.624, 9.913], [2.364, 9.515, 6.413], [7.235, 5.285, 6.542], [7.758, 3.941, 12.028], [0.727, 1.269, 10.236], [0.63, 7.795, 9.963], [8.159, 2.381, 12.003], [7.476, 4.767, 13.408], [4.112, 3.984, 8.604], [5.928, 7.349, 8.552], [10.37, 1.303, 6.204], [6.042, 4.876, 9.917], [9.82, 2.31, 12.18], [1.483, 3.366, 7.896], [7.832, 8.807, 12.478], [6.225, 10.276, 10.379], [8.637, 4.611, 14.465], [3.914, 1.497, 12.603], [8.346, 4.826, 5.425], [0.163, 9.189, 15.796], [3.389, 5.389, 22.764], [10.388, 0.138, 22.761], [8.654, 1.319, 20.863], [6.888, 7.916, 22.574], [9.413, 1.328, 16.02], [5.046, 1.929, 20.858], [3.406, 7.349, 20.511], [4.799, 8.758, 19.912], [1.148, 3.966, 19.668], [2.289, 7.485, 14.483], [10.389, 3.915, 24.15], [5.32, 6.666, 21.049], [8.637, 2.622, 24.521], [8.647, 3.831, 20.586], [1.638, 1.252, 23.044], [0.18, 6.534, 16.504], [5.138, 7.874, 24.529], [3.389, 3.914, 24.147], [1.637, 0.734, 16.792], [5.14, 1.251, 23.044], [1.686, 1.745, 20.892], [10.228, 6.396, 19.099], [5.142, 8.644, 15.863], [3.387, 2.663, 22.56], [8.584, 0.039, 19.128], [1.539, 6.587, 21.053], [1.642, 5.062, 24.581], [3.388, 0.136, 22.758], [8.638, 6.507, 23.061], [1.638, 2.621, 24.514], [6.943, 9.474, 18.528], [0.74, 5.06, 17.868], [8.639, 10.318, 24.578], [10.389, 5.391, 22.768], [6.747, 8.084, 20.425], [10.388, 9.171, 24.156], [0.034, 7.919, 20.362], [7.282, 1.568, 18.703], [5.139, 2.62, 24.516], [10.381, 2.667, 22.563], [8.354, 5.398, 19.366], [5.139, 5.06, 24.579], [6.52, 8.074, 17.183], [10.38, 7.918, 22.575], [8.636, 7.875, 24.536], [8.622, 9.177, 20.579], [6.887, 2.664, 22.561], [9.905, 8.957, 18.381], [8.638, 1.254, 23.046], [6.854, 2.632, 20.296], [5.141, 6.503, 23.057], [6.89, 3.914, 24.149], [3.569, 5.272, 19.858], [1.87, 8.735, 19.942], [6.401, 4.24, 19.049], [3.616, 7.26, 16.101], [3.389, 9.17, 24.153], [6.891, 5.39, 22.766], [1.64, 10.317, 24.575], [10.331, 2.628, 20.435], [5.138, 10.316, 24.576], [1.636, 7.875, 24.528], [8.64, 5.062, 24.582], [4.479, 4.718, 18.096], [3.044, 3.357, 20.503], [6.889, 9.169, 24.155], [0.888, 3.408, 16.659], [1.639, 6.504, 23.058], [6.89, 0.136, 22.761], [3.386, 7.914, 22.572], [8.534, 6.668, 20.988], [3.387, 0.162, 19.025], [9.865, 8.025, 16.872], [7.55, 3.057, 16.384], [2.59, 8.859, 16.897], [9.542, 10.348, 13.717], [2.696, 5.65, 17.223], [10.226, 1.468, 18.699], [1.754, 3.062, 11.965], [5.546, 10.271, 13.277], [0.668, 5.164, 14.169], [8.238, 7.981, 16.211], [3.68, 2.916, 18.737], [4.27, 6.47, 12.027], [5.095, 6.575, 17.429], [4.473, 6.026, 14.689], [7.186, 6.944, 18.809], [9.251, 4.401, 17.885], [0.24, 1.822, 16.986]]}, "structure_after_r2SCAN": {"cell_angstrom": [10.5, 10.5, 30.0], "elements": "O Si Si Si O O O Si O O O Si Si O Si O Si Si Si O Si O O Si O O O Si Si O O O O O Si O O Si O O Si O O O O Si O O Si O O O O Si O Si O O O Si Si O O Si O O O O O O O O O O O O O O O Hf O O O Hf O O O Hf O O Hf O Hf O O O O Hf O O O Hf O O Hf O O Hf Hf Hf O O O Hf O Hf O O O O O Hf Hf Hf Hf O O O Hf Hf O O Hf O O O Hf Hf Hf O Hf O O O Ba Ge Ba O Ba O O O Ba Ba O O Ba O O O O Ge", "tags": "001111000001101110010001101001100011101001111100110101001111100011011110122121111112121212212111211222211221211221212212121221111222122211212221111111111111111111", "positions_angstrom": [[3.377, 3.662, 6.096], [4.443, 4.417, 7.08], [6.862, 6.188, 9.282], [1.669, 9.922, 15.928], [7.167, 6.336, 12.875], [1.707, 6.279, 11.863], [4.053, 10.207, 8.544], [3.452, 9.07, 7.541], [10.32, 10.194, 5.909], [0.429, 7.787, 7.192], [9.6, 4.135, 7.407], [2.275, 8.82, 13.38], [5.33, 0.513, 9.164], [0.727, 4.237, 5.452], [4.644, 4.457, 14.689], [5.069, 2.019, 9.712], [0.639, 7.395, 11.514], [1.226, 7.245, 8.541], [0.24, 4.218, 8.526], [3.439, 3.772, 13.781], [5.361, 7.169, 7.024], [0.87, 9.965, 8.364], [9.397, 2.346, 5.418], [8.079, 7.366, 11.966], [9.053, 10.304, 9.552], [4.699, 8.564, 6.637], [7.528, 1.493, 13.109], [9.644, 3.925, 5.82], [10.428, 0.563, 9.039], [0.923, 8.773, 12.41], [6.736, 0.674, 8.285], [4.219, 6.012, 6.957], [7.773, 5.666, 8.051], [6.551, 6.678, 6.032], [0.47, 2.64, 11.087], [4.802, 3.905, 16.187], [10.397, 3.729, 10.019], [0.819, 9.331, 6.864], [2.108, 10.161, 14.354], [2.749, 7.837, 8.379], [1.814, 3.294, 6.298], [7.611, 6.979, 10.433], [4.155, 3.86, 11.283], [3.597, 8.818, 12.503], [6.071, 4.186, 13.941], [3.351, 2.888, 12.387], [6.019, 4.172, 6.687], [0.948, 5.666, 8.637], [7.592, 0.475, 9.7], [7.877, 1.879, 10.454], [9.992, 1.498, 7.786], [9.654, 6.907, 12.042], [1.41, 1.772, 5.888], [4.954, 3.626, 9.904], [2.364, 9.515, 6.413], [7.235, 5.285, 6.542], [7.726, 3.96, 11.976], [0.714, 1.278, 10.236], [0.61, 7.81, 9.938], [8.147, 2.406, 11.982], [7.477, 4.804, 13.358], [4.112, 3.984, 8.604], [5.928, 7.349, 8.552], [10.37, 1.303, 6.204], [6.048, 4.885, 9.9], [9.806, 2.346, 12.177], [1.483, 3.366, 7.896], [7.812, 8.851, 12.417], [6.219, 10.27, 10.384], [8.66, 4.639, 14.386], [3.912, 1.452, 12.46], [8.346, 4.826, 5.425], [0.17, 9.311, 15.731], [3.3, 5.582, 22.671], [10.298, 0.331, 22.668], [8.58, 1.486, 20.758], [6.798, 8.109, 22.48], [9.42, 1.478, 15.884], [4.97, 2.083, 20.765], [3.326, 7.522, 20.414], [4.725, 8.889, 19.726], [1.061, 4.141, 19.606], [2.237, 7.576, 14.423], [10.299, 4.108, 24.056], [5.231, 6.854, 20.956], [8.547, 2.814, 24.428], [8.565, 3.993, 20.5], [1.549, 1.444, 22.95], [0.129, 6.668, 16.438], [5.048, 8.066, 24.436], [3.3, 4.106, 24.053], [1.63, 0.861, 16.692], [5.05, 1.443, 22.95], [1.597, 1.919, 20.803], [10.153, 6.558, 19.023], [5.124, 8.713, 15.698], [3.297, 2.855, 22.467], [8.522, 0.191, 19.028], [1.464, 6.754, 20.948], [1.553, 5.254, 24.487], [3.299, 0.328, 22.664], [8.549, 6.7, 22.968], [1.548, 2.814, 24.421], [6.901, 9.622, 18.393], [0.679, 5.206, 17.817], [8.549, 10.511, 24.484], [10.3, 5.584, 22.675], [6.675, 8.244, 20.323], [10.298, 9.363, 24.063], [-0.033, 8.093, 20.28], [7.213, 1.716, 18.611], [5.049, 2.813, 24.422], [10.291, 2.859, 22.469], [8.288, 5.557, 19.29], [5.049, 5.253, 24.486], [6.477, 8.202, 17.079], [10.29, 8.11, 22.481], [8.546, 8.068, 24.442], [8.532, 9.35, 20.486], [6.798, 2.857, 22.468], [9.854, 9.113, 18.292], [8.548, 1.447, 22.953], [6.789, 2.781, 20.211], [5.051, 6.695, 22.964], [6.8, 4.106, 24.056], [3.502, 5.433, 19.761], [1.779, 8.927, 19.878], [6.333, 4.382, 18.965], [3.581, 7.339, 16.009], [3.299, 9.362, 24.059], [6.801, 5.582, 22.672], [1.55, 10.509, 24.481], [10.247, 2.785, 20.348], [5.048, 10.509, 24.482], [1.546, 8.067, 24.434], [8.551, 5.255, 24.488], [4.434, 4.837, 18.027], [2.955, 3.536, 20.429], [6.799, 9.361, 24.062], [0.871, 3.543, 16.604], [1.549, 6.696, 22.964], [6.8, 0.329, 22.668], [3.297, 8.107, 22.479], [8.429, 6.842, 20.889], [3.314, 0.346, 18.96], [9.829, 8.166, 16.797], [7.531, 3.183, 16.359], [2.612, 8.978, 16.812], [9.514, 10.392, 13.687], [2.646, 5.778, 17.133], [10.172, 1.62, 18.589], [1.761, 3.07, 11.932], [5.536, 10.27, 13.313], [0.702, 5.208, 14.176], [8.206, 8.151, 16.112], [3.587, 3.071, 18.668], [4.282, 6.505, 11.965], [5.088, 6.646, 17.27], [4.346, 6.029, 14.583], [7.105, 7.091, 18.709], [9.205, 4.544, 17.815], [0.228, 1.946, 16.891]]}, "run_times": ["melt and quench of 2 cells with the learned potential PET-MAD, 64 runs (162 atoms): 2,371 to 5,927 s each on 4 vCPUs (AMD EPYC, Intel Xeon).", "r²SCAN relaxation, 126 runs (162 atoms): 121 to 983 s each on 16 vCPUs (AMD EPYC, Intel Xeon).", "HSE06 single point, 4 runs (162 atoms): 377 to 1,024 s each on 16 vCPUs (AMD EPYC, Intel Xeon).", "r²SCAN relaxation (162 atoms): 635 s on 16 vCPUs (AMD EPYC)."]}